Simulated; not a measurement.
{"formula": "Ba2FePtO6", "space_group": "R-3m", "property": "magnetocrystalline anisotropy and orbital moments", "method": {"name": "r²SCAN with spin–orbit coupling, by second variation with a local stand-in for r²SCAN's exchange–correlation kernel in the spins' response", "program": "dft", "known_error": "On 20 ferromagnetic metals in our tests, given their measured structures and orders, it had the measured easy direction for 15 and the anisotropy constant within a factor of two for 10, but another order can reverse its sign."}, "notes": ["These values belong to the calculated collinear order, which may well not be the real one, and another order would have others.", "The finest k-mesh has 1,568 points, with 153 empty bands and a smearing of 0.1 eV.", "The remaining notes are on the crystal's structure and ground state.", "The magnetic orders were compared without spin–orbit coupling, which is strong on Pt, and can change which is lowest.", "r²SCAN+U can choose the wrong magnetic order, or give one to a crystal that really has none."], "caution": "The crystal's structure or ground state is in some doubt; see the notes after the results.", "values": {"anisotropy_constant_MJ_per_m3": null}, "structure": {"cell": {"a": 5.767, "c": 28.607}, "sites": [["Ba", "6c", 0, 0, 0.1279], ["Ba", "6c", 0, 0, 0.2856], ["Fe", "6c", 0, 0, 0.4059], ["Pt", "3a", 0, 0, 0], ["Pt", "3b", 0, 0, 0.5], ["O", "18h", 0.154, 0.846, 0.4567], ["O", "18h", 0.1635, 0.8365, 0.0402]], "relaxed_in": "r²SCAN+U (U = 2.5 eV on Fe)", "starting_structure": "a calculated one from the Alexandria database"}, "ground_state": {"method": "r²SCAN+U", "program": "dft", "energy_above_hull_meV_per_atom": 10, "magnetic_order": "ferrimagnetic", "kind_of_order_is_decided_in_this_method": false}, "notes_on_the_results": {"notes": ["None of the figures below is given as a value, since it is an oxide or a halide that comes out as a metal, which is often false and then spoils the anisotropy.", "Spin–orbit coupling is added to the collinear state by second variation. In r²SCAN the spin moments within atomic spheres are Fe 3.69 and −3.57; Pt1 0.23; Pt2 0.34; O1 0.19 and 0.02; O2 0.19 and −0.06 μB. This calculation leaves out the U, so its moments and gap differ from the ground state's. The net spin moment gives μ₀M = 0.08 T. The magnetic atoms are taken to be those of Fe and Pt1.", "The easy axis comes out as c. Spins at right angles to it, along a, cost 4.96 meV per magnetic atom more, so K = 8.69 MJ/m³, to within about 1.03 from the k-points and their smearing.", "Orbital moments within atomic spheres, in second variation, with the spins along c and then along a, and positive where parallel to the atom's spin: Fe 0.031 and 0.005; Pt1 0.095 and 0.130; Pt2 0.250 and 0.078; O1 0.020 and 0.012; O2 0.003 and 0.003 μB.", "In the calculated order, spins are opposed in half of the Fe–Pt1 pairs at 3.92 Å and in all of the Fe–Fe pairs at 5.32 Å. An element's sites are numbered as they come in the structure. The real crystal's pattern can be another.", "The remaining notes are on the crystal's structure and ground state.", "The magnetic order is undecided, since the lowest states are too close to rank with confidence.", "In its magnetic order, a distortion shifts atoms by up to 0.03 Å, which is averaged out in the structure that is given.", "The crystal comes out as a metal with its U, which suits insulators: a U favours moments, and an order of charges or orbitals that would open a gap can be missed.", "Spin–orbit coupling takes the ground state's density of states at the Fermi level from 0.33 to 0.49 per eV per atom."]}, "run_times": {"this_property": ["r²SCAN single point with force-theorem magnetic anisotropy, 2 runs (20 atoms, 196 k-points, spin-polarised): 1.8 min and 5.3 min (1,568-point k-mesh for the non-self-consistent bands) on 16 vCPUs (AMD EPYC).", "pymatgen, Ewald sums of magnetic dipoles: 1 s on 4 vCPUs (AMD EPYC).", "Together these used 1.9 vCPU-hours."]}}